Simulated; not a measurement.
{"series": "Ions by the loss of Cl from MCl2(PMe3), in the gas", "what_changes": "the central atom, M", "about": "These values are gathered from the members' own records, and the series may have further members that aren't given here. A pair of members is compared in the methods that have both. The methods disagree on it if two put it in opposite orders, each by more than any stated margin, and it's otherwise too close to tell if one is within that margin. Signs are counted likewise. A percentage is null where the mean size is within the margin. Agreement between methods doesn't show that they're right.", "quantities": [{"quantity": "the threshold at 0 K of dissociative attachment, with the electron on what is lost, in eV", "methods_and_checks": ["A threshold is the least energy that an electron has to bring for the parts at rest, with no barrier or resonance calculated, and a negative one means that the step gives out energy. Single points in PySCF, in a triple-zeta basis with diffuse functions (quadruple zeta for CCSD(T)), on ωB97X-D3(BJ) structures, with a shared spin–orbit shift and, unless the value is vertical, zero-point energy. A member may never have been made. Each ion has the lowest form that any start reached. Other isomers weren't searched for, and may lie lower. Thresholds of attachment aren't checked against measurements."], "members": [{"member": "e⁻ + MoCl2(PMe3) → MoCl(PMe3) + Cl⁻", "ωB97M-V": 0.54, "PBE0-D3(BJ)": 0.53, "r²SCAN-D4": 0.49, "B2GP-PLYP-D3(BJ)": 0.59, "CCSD(T)": 0.48}, {"member": "e⁻ + CoCl2(PMe3) → CoCl(PMe3) + Cl⁻", "ωB97M-V": -0.01, "PBE0-D3(BJ)": 0.13, "r²SCAN-D4": 0.02, "B2GP-PLYP-D3(BJ)": -0.33}, {"member": "e⁻ + PdCl2(PMe3) → PdCl(PMe3) + Cl⁻", "ωB97M-V": -0.39, "PBE0-D3(BJ)": -0.23, "r²SCAN-D4": -0.03, "B2GP-PLYP-D3(BJ)": -0.1}, {"member": "e⁻ + PtCl2(PMe3) → PtCl(PMe3) + Cl⁻", "note": "The spin–orbit shift, which is only rough for a transition metal's ions, is 0.34 eV for this value.", "ωB97M-V": -0.24, "PBE0-D3(BJ)": -0.05, "r²SCAN-D4": 0.12, "B2GP-PLYP-D3(BJ)": 0.03}, {"member": "e⁻ + ZnCl2(PMe3) → ZnCl(PMe3) + Cl⁻", "ωB97M-V": 1.1, "PBE0-D3(BJ)": 1.11, "r²SCAN-D4": 1.07, "B2GP-PLYP-D3(BJ)": 1.14}, {"member": "e⁻ + SiCl2(PMe3) → SiCl(PMe3) + Cl⁻", "ωB97M-V": 0.74, "PBE0-D3(BJ)": 0.65, "r²SCAN-D4": 0.56, "B2GP-PLYP-D3(BJ)": 0.68, "CCSD(T)": 0.66}, {"member": "e⁻ + GeCl2(PMe3) → GeCl(PMe3) + Cl⁻", "ωB97M-V": 0.43, "PBE0-D3(BJ)": 0.43, "r²SCAN-D4": 0.38, "B2GP-PLYP-D3(BJ)": 0.45, "CCSD(T)": 0.43}, {"member": "e⁻ + SnCl2(PMe3) → SnCl(PMe3) + Cl⁻", "ωB97M-V": 0.45, "PBE0-D3(BJ)": 0.46, "r²SCAN-D4": 0.43, "B2GP-PLYP-D3(BJ)": 0.49, "CCSD(T)": 0.47}], "agreement": {"margin": 0.05, "all methods": {"on_each_member's_sign": {"agree": 5, "disagree": 2, "too_close_to_tell": 1}, "on_each_pair's_order": {"agree": 23, "disagree": 2, "too_close_to_tell": 3}}, "PBE0-D3(BJ) against ωB97M-V": {"on_each_member's_sign": {"agree": 6, "disagree": 0, "too_close_to_tell": 2}, "on_each_pair's_order": {"agree": 27, "disagree": 0, "too_close_to_tell": 1}, "mean_difference": 0.0513, "mean_absolute_difference_as_percent_of_the_mean_size": 15.6, "mean_absolute_difference_in_changes_between_members_as_percent_of_their_mean_size": 19.0}, "r²SCAN-D4 against ωB97M-V": {"on_each_member's_sign": {"agree": 5, "disagree": 1, "too_close_to_tell": 2}, "on_each_pair's_order": {"agree": 25, "disagree": 1, "too_close_to_tell": 2}, "mean_difference": 0.0525, "mean_absolute_difference_as_percent_of_the_mean_size": 27.7, "mean_absolute_difference_in_changes_between_members_as_percent_of_their_mean_size": 35.8}, "B2GP-PLYP-D3(BJ) against ωB97M-V": {"on_each_member's_sign": {"agree": 6, "disagree": 0, "too_close_to_tell": 2}, "on_each_pair's_order": {"agree": 25, "disagree": 2, "too_close_to_tell": 1}, "mean_difference": 0.0412, "mean_absolute_difference_as_percent_of_the_mean_size": 27.9, "mean_absolute_difference_in_changes_between_members_as_percent_of_their_mean_size": 35.4}, "CCSD(T) against ωB97M-V": {"on_each_member's_sign": {"agree": 4, "disagree": 0}, "on_each_pair's_order": {"agree": 3, "disagree": 0, "too_close_to_tell": 3}, "mean_difference": -0.03, "mean_absolute_difference_as_percent_of_the_mean_size": 7.4, "mean_absolute_difference_in_changes_between_members_as_percent_of_their_mean_size": 35.3}}}, {"quantity": "the threshold at 0 K of dissociative ionisation, in eV", "methods_and_checks": ["A threshold is the least energy that an electron has to bring for the parts at rest, with no barrier or resonance calculated, and a negative one means that the step gives out energy. Single points in PySCF, in a triple-zeta basis with diffuse functions (quadruple zeta for CCSD(T)), on ωB97X-D3(BJ) structures, with a shared spin–orbit shift and, unless the value is vertical, zero-point energy. A member may never have been made. Each ion has the lowest form that any start reached. Other isomers weren't searched for, and may lie lower. The check that follows covers only the members that are marked as within it. On 16 measured thresholds of dissociative ionisation (of halomethanes, three hydrides and three carbonyls), ωB97M-V is off by a mean of 0.25 eV (2.1%), which passes the limit of 3% that was set beforehand, as do its trends."], "members": [{"member": "e⁻ + MoCl2(PMe3) → MoCl(PMe3)⁺ + Cl + 2 e⁻", "ωB97M-V": 10.54, "PBE0-D3(BJ)": 10.45, "r²SCAN-D4": 10.49, "B2GP-PLYP-D3(BJ)": 10.49, "CCSD(T)": 10.57}, {"member": "e⁻ + CoCl2(PMe3) → CoCl(PMe3)⁺ + Cl + 2 e⁻", "ωB97M-V": 10.64, "PBE0-D3(BJ)": 10.53, "r²SCAN-D4": 10.71, "B2GP-PLYP-D3(BJ)": 10.5}, {"member": "e⁻ + PdCl2(PMe3) → PdCl(PMe3)⁺ + Cl + 2 e⁻", "ωB97M-V": 10.43, "PBE0-D3(BJ)": 10.44, "r²SCAN-D4": 10.59, "B2GP-PLYP-D3(BJ)": 10.44}, {"member": "e⁻ + PtCl2(PMe3) → PtCl(PMe3)⁺ + Cl + 2 e⁻", "ωB97M-V": 10.97, "PBE0-D3(BJ)": 10.95, "r²SCAN-D4": 11.04, "B2GP-PLYP-D3(BJ)": 10.96}, {"member": "e⁻ + ZnCl2(PMe3) → ZnCl(PMe3)⁺ + Cl + 2 e⁻", "ωB97M-V": 9.97, "PBE0-D3(BJ)": 9.9, "r²SCAN-D4": 9.98, "B2GP-PLYP-D3(BJ)": 9.89}, {"member": "e⁻ + GeCl2(PMe3) → GeCl(PMe3)⁺ + Cl + 2 e⁻", "ωB97M-V": 10.03, "PBE0-D3(BJ)": 10.02, "r²SCAN-D4": 10.11, "B2GP-PLYP-D3(BJ)": 9.98, "CCSD(T)": 10.03}, {"member": "e⁻ + SnCl2(PMe3) → SnCl(PMe3)⁺ + Cl + 2 e⁻", "ωB97M-V": 9.96, "PBE0-D3(BJ)": 9.89, "r²SCAN-D4": 9.99, "B2GP-PLYP-D3(BJ)": 9.87, "CCSD(T)": 9.94}], "agreement": {"margin": 0.05, "all methods": {"on_each_member's_sign": {"agree": 7, "disagree": 0}, "on_each_pair's_order": {"agree": 18, "disagree": 1, "too_close_to_tell": 2}}, "PBE0-D3(BJ) against ωB97M-V": {"on_each_member's_sign": {"agree": 7, "disagree": 0}, "on_each_pair's_order": {"agree": 19, "disagree": 0, "too_close_to_tell": 2}, "mean_difference": -0.0514, "mean_absolute_difference_as_percent_of_the_mean_size": 0.5, "mean_absolute_difference_in_changes_between_members_as_percent_of_their_mean_size": 11.7}, "r²SCAN-D4 against ωB97M-V": {"on_each_member's_sign": {"agree": 7, "disagree": 0}, "on_each_pair's_order": {"agree": 19, "disagree": 1, "too_close_to_tell": 1}, "mean_difference": 0.0529, "mean_absolute_difference_as_percent_of_the_mean_size": 0.6, "mean_absolute_difference_in_changes_between_members_as_percent_of_their_mean_size": 16.6}, "B2GP-PLYP-D3(BJ) against ωB97M-V": {"on_each_member's_sign": {"agree": 7, "disagree": 0}, "on_each_pair's_order": {"agree": 18, "disagree": 0, "too_close_to_tell": 3}, "mean_difference": -0.0586, "mean_absolute_difference_as_percent_of_the_mean_size": 0.6, "mean_absolute_difference_in_changes_between_members_as_percent_of_their_mean_size": 13.1}, "CCSD(T) against ωB97M-V": {"on_each_member's_sign": {"agree": 3, "disagree": 0}, "on_each_pair's_order": {"agree": 3, "disagree": 0}, "mean_difference": 0.00333, "mean_absolute_difference_as_percent_of_the_mean_size": 0.2, "mean_absolute_difference_in_changes_between_members_as_percent_of_their_mean_size": 8.6}}}, {"quantity": "the threshold at 0 K of dissociative attachment, with the electron on what remains, in eV", "methods_and_checks": ["A threshold is the least energy that an electron has to bring for the parts at rest, with no barrier or resonance calculated, and a negative one means that the step gives out energy. Single points in PySCF, in a triple-zeta basis with diffuse functions (quadruple zeta for CCSD(T)), on ωB97X-D3(BJ) structures, with a shared spin–orbit shift and, unless the value is vertical, zero-point energy. A member may never have been made. Each ion has the lowest form that any start reached. Other isomers weren't searched for, and may lie lower. Thresholds of attachment aren't checked against measurements."], "members": [{"member": "e⁻ + MoCl2(PMe3) → MoCl(PMe3)⁻ + Cl", "note": "In the reference determinant of B2GP-PLYP-D3(BJ), MoCl(PMe3)⁻ is a mixture of spins (⟨S²⟩ is 6.79, against 6.00 for a pure quintet), which makes B2GP-PLYP-D3(BJ) less sure. In B2GP-PLYP-D3(BJ), MoCl(PMe3)⁻ slid away from the electronic state that it started in.", "ωB97M-V": 3.65, "PBE0-D3(BJ)": 3.79, "r²SCAN-D4": 3.8, "B2GP-PLYP-D3(BJ)": 3.94, "CCSD(T)": 3.52}, {"member": "e⁻ + CoCl2(PMe3) → CoCl(PMe3)⁻ + Cl", "note": "The methods disagree on the spin of CoCl(PMe3)⁻: the quartet is lower in B2GP-PLYP-D3(BJ), by up to 0.12 eV. The relaxed CoCl(PMe3)⁻ is taken as the doublet in every method. In the reference determinant of B2GP-PLYP-D3(BJ), CoCl(PMe3)⁻ is a mixture of spins (⟨S²⟩ is 1.70, against 0.75 for a pure doublet), which makes B2GP-PLYP-D3(BJ) less sure. Its own record has more doubts.", "ωB97M-V": 3.29, "PBE0-D3(BJ)": 3.31, "r²SCAN-D4": 2.82, "B2GP-PLYP-D3(BJ)": 3.44}, {"member": "e⁻ + PdCl2(PMe3) → PdCl(PMe3)⁻ + Cl", "ωB97M-V": 1.04, "PBE0-D3(BJ)": 1.15, "r²SCAN-D4": 1.21, "B2GP-PLYP-D3(BJ)": 0.87}, {"member": "e⁻ + PtCl2(PMe3) → PtCl(PMe3)⁻ + Cl", "ωB97M-V": 1.22, "PBE0-D3(BJ)": 1.25, "r²SCAN-D4": 1.24, "B2GP-PLYP-D3(BJ)": 0.98}, {"member": "e⁻ + ZnCl2(PMe3) → ZnCl(PMe3)⁻ (as loosely held pieces) + Cl", "note": "ZnCl(PMe3)⁻ has 1 stretched or broken Zn–P bond (4.91 Å). Without the long bond, its pieces are ZnCl (Hirshfeld charge -0.85) and C3H9P (Hirshfeld charge -0.15). So this value isn't comparable with an intact ion's.", "ωB97M-V": 2.98, "PBE0-D3(BJ)": 3.09, "r²SCAN-D4": 3.17, "B2GP-PLYP-D3(BJ)": 3.04}, {"member": "e⁻ + GeCl2(PMe3) → GeCl(PMe3)⁻ + Cl", "ωB97M-V": 3.51, "PBE0-D3(BJ)": 3.5, "r²SCAN-D4": 3.48, "B2GP-PLYP-D3(BJ)": 3.46, "CCSD(T)": 3.33}, {"member": "e⁻ + SnCl2(PMe3) → SnCl(PMe3)⁻ (as loosely held pieces) + Cl", "note": "SnCl(PMe3)⁻ has 1 stretched or broken Sn–P bond (5.64 Å). Without the long bond, its pieces are SnCl (Hirshfeld charge -0.86) and C3H9P (Hirshfeld charge -0.14). So this value isn't comparable with an intact ion's. The methods disagree on the spin of SnCl(PMe3)⁻: the singlet is lower in B2GP-PLYP-D3(BJ), by up to 0.09 eV. The relaxed SnCl(PMe3)⁻ is taken as the triplet in every method.", "ωB97M-V": 3.38, "PBE0-D3(BJ)": 3.42, "r²SCAN-D4": 3.38, "B2GP-PLYP-D3(BJ)": 3.5, "CCSD(T)": 3.29}], "agreement": {"margin": 0.05, "all methods": {"on_each_member's_sign": {"agree": 7, "disagree": 0}, "on_each_pair's_order": {"agree": 17, "disagree": 1, "too_close_to_tell": 3}}, "PBE0-D3(BJ) against ωB97M-V": {"on_each_member's_sign": {"agree": 7, "disagree": 0}, "on_each_pair's_order": {"agree": 21, "disagree": 0}, "mean_difference": 0.0629, "mean_absolute_difference_as_percent_of_the_mean_size": 2.4, "mean_absolute_difference_in_changes_between_members_as_percent_of_their_mean_size": 5.5}, "r²SCAN-D4 against ωB97M-V": {"on_each_member's_sign": {"agree": 7, "disagree": 0}, "on_each_pair's_order": {"agree": 19, "disagree": 1, "too_close_to_tell": 1}, "mean_difference": 0.00429, "mean_absolute_difference_as_percent_of_the_mean_size": 5.4, "mean_absolute_difference_in_changes_between_members_as_percent_of_their_mean_size": 19.8}, "B2GP-PLYP-D3(BJ) against ωB97M-V": {"on_each_member's_sign": {"agree": 7, "disagree": 0}, "on_each_pair's_order": {"agree": 19, "disagree": 0, "too_close_to_tell": 2}, "mean_difference": 0.0229, "mean_absolute_difference_as_percent_of_the_mean_size": 5.7, "mean_absolute_difference_in_changes_between_members_as_percent_of_their_mean_size": 18.7}, "CCSD(T) against ωB97M-V": {"on_each_member's_sign": {"agree": 3, "disagree": 0}, "on_each_pair's_order": {"agree": 2, "disagree": 0, "too_close_to_tell": 1}, "mean_difference": -0.133, "mean_absolute_difference_as_percent_of_the_mean_size": 3.8, "mean_absolute_difference_in_changes_between_members_as_percent_of_their_mean_size": 33.3}}}]}